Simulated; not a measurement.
{"material": "amorphous SiO₂/largely crystalline HfO₂ with an oxide layer of Zr", "family": "dipole layers between amorphous silica and largely crystalline hafnia", "design": {"dopant": "Zr", "codopant": null, "share": 50}, "added_cations_1e14_per_cm2": {"Zr": 7.26}, "method": "Learned potentials made this structure. NEP89 quenched the two films, and PET-MAD relaxed them, and then, with every mass set to 25 u, melted the middle of the stack at 5000 K, held it at 3200 K for 4.5 ps, cooled it to 1400 K in 9 ps and then to 100 K, and relaxed it. r²SCAN at 500 eV (PAW, Γ point, dipole correction) then relaxed it for up to 12 steps, towards 0.12 eV/Å. Atoms tagged 0 stayed where the potentials put them, and those tagged 2 moved as one body. The undoped stacks' and crystalline oxides' values were calculated beforehand in the DFT code, with the same PAW files. A threshold shift is the vacuum step of a blank, which is the same stack with a layer of HfO₂, less this stack's.", "check_against_measurements": "This method missed its check: for six elements, differences between mean shifts were 0.32 V off, where 0.25 was allowed and predicting no change gives 0.44. That supports a large change's direction, and not its size. The other quantities are unchecked. No measured shift was compared for Zr.", "limits": "There is no silicon channel, gate metal or fixed charge, and the layer was put at the interface by hand. The potentials have no explicit long-range electrostatics. PET-MAD's energies favour large dipoles more than r²SCAN's do, so it probably exaggerates differences between layers. The slab's free faces can set its gap. The melt's height is fixed by an assumed volume for each oxide, which the added thickness mostly repeats.", "note": "This is one small glass. Its step scatters from glass to glass by 0.6 to 1.2 V, depending on the layer, so only the mean of many is a prediction. A state's shares are as the DFT code divides it among the atoms, and another division would give other shares.", "zero_of_the_shifts": "The blank only adds HfO₂ to HfO₂, which should shift nothing, yet its vacuum step lies 0.26 ± 0.05 V from that of the stack with no layer, for an unknown cause. So the zero of these shifts is unsure by about that much, and those from the blank were mostly more negative than the measured ones. This layer's mean shift is negative from the blank and positive from the stack with no layer, so the calculation doesn't show which way it moves a threshold.", "threshold_shift_of_all_cells_V": {"mean": -0.075, "standard_error": 0.065, "cells": 125, "mean_from_the_stack_with_no_layer": 0.199}, "r2SCAN": {"vacuum_step_hafnia_less_silica_eV": -0.241, "slab_gap_eV": 3.19, "highest_filled_state_shares": {"Si": 0.0, "O": 0.95, "Hf": 0.05, "Zr": 0.0}, "lowest_empty_state_shares": {"Si": 0.01, "O": 0.35, "Hf": 0.03, "Zr": 0.62}, "threshold_shift_V": -1.359, "largest_force_left_eV_per_angstrom": 0.103, "dopants": {"Zr": {"effective_coordination_number": 4.97, "oxygen_bond_angstrom": 2.066, "share_of_its_oxygens_on_Si": 0.4, "share_of_its_oxygens_on_Hf": 0.63}}, "Si_O_Si_bridges": 41, "oxygens_on_one_Si": 14, "O_O_bonds": 0}, "structure_from_the_learned_potentials": {"cell_angstrom": [10.5, 10.5, 29.0], "elements": "Si Si Si Si O Si O O O O O O O O Si O Si O O O O Si Si O Si O Si Si O Si O Si O O Si O O Si Si O Si O O O Si O Si O O O O O O O O Si O O O Si O O O O O O Si O O O Si O O O O Hf Hf Hf O O Hf O Hf O Hf O O Hf O O Hf Hf O O Hf Hf O O Hf Hf O O O O Hf O O Hf O Hf O O Hf O O O O O O O Hf O O O O Hf Hf O O O O O Hf Hf O O O O O O O O Hf Hf Zr Zr O O Zr O O O Zr O O O O Zr Zr O Zr O O O Zr O O O", "tags": "101101010100101010011001100100000010100100011100110111110010110101011110122222222111122111122121111111221112212121212212111211212211122212122222111111111111111111111111", "positions_angstrom": [[8.082, 5.568, 15.298], [0.029, 0.477, 6.222], [5.517, 1.178, 10.941], [1.372, 0.977, 9.881], [0.359, 4.674, 5.582], [8.911, 2.16, 12.889], [9.82, 3.483, 7.605], [9.303, 5.099, 14.327], [0.684, 6.24, 7.792], [6.804, 0.426, 11.595], [0.181, 1.954, 5.57], [3.672, 9.9, 7.874], [10.067, 7.324, 10.26], [10.15, 7.222, 5.593], [4.722, 3.801, 9.52], [7.643, 7.976, 5.671], [10.305, 6.087, 9.202], [6.54, 6.491, 7.469], [8.519, 3.264, 5.302], [5.169, 0.196, 9.7], [2.8, 8.711, 12.967], [5.299, 6.483, 8.481], [2.772, 0.63, 7.272], [4.915, 4.722, 12.391], [8.242, 10.276, 11.291], [7.267, 3.893, 7.524], [9.726, 9.904, 8.743], [3.401, 4.878, 11.832], [4.418, 3.445, 7.973], [9.18, 8.419, 6.098], [9.658, 9.838, 5.422], [4.358, 3.107, 6.403], [4.987, 6.878, 5.391], [2.139, 1.494, 8.5], [10.156, 3.476, 10.65], [1.559, 10.446, 6.43], [5.224, 8.012, 12.571], [0.732, 6.16, 6.162], [6.57, 6.749, 5.881], [5.28, 8.017, 9.036], [3.713, 6.039, 6.053], [9.44, 8.628, 7.717], [3.912, 6.239, 7.657], [5.659, 2.67, 10.247], [4.393, 9.365, 9.243], [3.194, 6.487, 11.557], [8.556, 4.02, 8.479], [9.779, 0.637, 7.666], [4.492, 1.239, 12.163], [8.438, 8.794, 11.899], [2.232, 6.563, 5.66], [0.375, 2.205, 10.076], [5.501, 5.274, 9.559], [9.24, 0.863, 11.972], [8.638, 3.384, 9.986], [9.286, 7.394, 11.74], [7.074, 5.351, 5.231], [8.817, 5.601, 8.802], [10.44, 7.483, 12.899], [9.993, 3.36, 5.993], [0.362, 4.867, 10.199], [2.049, 0.757, 11.322], [3.708, 4.437, 5.705], [0.622, 10.042, 9.552], [3.584, 1.677, 6.314], [6.72, 5.093, 14.52], [7.146, 3.866, 5.899], [3.378, 4.043, 10.413], [3.508, 8.898, 10.539], [8.468, 10.14, 9.704], [3.779, 7.957, 11.84], [5.812, 2.971, 5.669], [1.579, 4.635, 17.43], [0.705, 6.706, 23.716], [7.708, 6.706, 23.709], [4.208, 0.087, 22.239], [5.957, 2.751, 23.339], [7.707, 0.089, 22.24], [5.957, 4.222, 21.946], [9.459, 6.75, 21.754], [9.456, 2.751, 23.346], [2.058, 8.334, 16.154], [6.01, 0.438, 19.212], [7.806, 0.245, 20.123], [1.292, 6.605, 17.106], [5.958, 6.75, 21.753], [9.458, 4.222, 21.955], [4.27, 1.365, 16.012], [1.265, 6.177, 15.029], [3.167, 6.703, 17.922], [3.84, 8.725, 17.331], [7.708, 5.337, 22.236], [7.703, 3.899, 23.766], [0.985, 6.805, 19.407], [0.708, 5.339, 22.242], [8.013, 0.896, 15.945], [2.563, 0.79, 17.117], [7.7, 5.686, 20.189], [10.073, 3.596, 17.548], [2.38, 0.913, 19.34], [5.008, 7.86, 15.919], [4.859, 8.16, 19.124], [2.454, 1.502, 21.757], [2.456, 9.475, 21.955], [9.452, 0.266, 18.914], [0.645, 0.256, 20.104], [4.513, 10.307, 14.558], [0.705, 0.089, 22.242], [5.959, 1.499, 21.756], [5.971, 6.472, 19.513], [2.453, 6.753, 21.758], [9.824, 4.769, 19.035], [4.207, 5.338, 22.238], [6.074, 2.292, 18.767], [4.209, 6.704, 23.712], [9.849, 6.928, 17.242], [9.456, 9.473, 21.95], [4.208, 3.896, 23.765], [4.043, 5.671, 20.091], [5.958, 9.471, 21.949], [6.509, 3.444, 17.26], [2.48, 9.21, 18.842], [5.612, 5.045, 18.138], [0.707, 1.456, 23.717], [9.52, 8.817, 18.852], [9.336, 6.684, 19.395], [2.457, 2.751, 23.342], [8.429, 2.292, 17.467], [7.706, 9.148, 23.767], [0.704, 9.149, 23.767], [9.816, 10.401, 16.609], [4.923, 10.463, 17.404], [2.794, 7.491, 19.842], [2.456, 8.001, 23.343], [4.208, 9.146, 23.766], [0.707, 3.899, 23.769], [8.212, 6.176, 11.912], [7.707, 1.456, 23.716], [7.457, 7.363, 18.379], [4.206, 1.454, 23.711], [2.457, 4.224, 21.953], [9.456, 1.502, 21.76], [5.958, 8.0, 23.339], [9.456, 8.0, 23.34], [6.865, 4.808, 12.594], [0.67, 4.477, 14.12], [4.182, 0.308, 20.1], [9.089, 1.716, 14.423], [0.957, 1.083, 15.935], [2.707, 1.712, 14.666], [1.084, 10.205, 14.325], [7.429, 9.646, 15.151], [5.791, 8.737, 14.427], [0.39, 1.813, 18.056], [8.193, 4.644, 16.649], [10.068, 3.3, 12.329], [4.364, 3.274, 16.778], [2.924, 0.45, 13.085], [3.486, 4.395, 18.286], [0.492, 3.103, 15.59], [8.365, 8.447, 16.996], [2.914, 2.836, 19.23], [7.905, 7.167, 15.435], [7.529, 2.947, 12.643], [1.293, 8.207, 14.192], [6.289, 1.952, 15.798], [2.216, 4.403, 12.821], [7.527, 10.268, 17.713]]}, "structure_after_r2SCAN": {"cell_angstrom": [10.5, 10.5, 29.0], "elements": "Si Si Si Si O Si O O O O O O O O Si O Si O O O O Si Si O Si O Si Si O Si O Si O O Si O O Si Si O Si O O O Si O Si O O O O O O O O Si O O O Si O O O O O O Si O O O Si O O O O Hf Hf Hf O O Hf O Hf O Hf O O Hf O O Hf Hf O O Hf Hf O O Hf Hf O O O O Hf O O Hf O Hf O O Hf O O O O O O O Hf O O O O Hf Hf O O O O O Hf Hf O O O O O O O O Hf Hf Zr Zr O O Zr O O O Zr O O O O Zr Zr O Zr O O O Zr O O O", "tags": "101101010100101010011001100100000010100100011100110111110010110101011110122222222111122111122121111111221112212121212212111211212211122212122222111111111111111111111111", "positions_angstrom": [[8.062, 5.925, 15.194], [0.029, 0.477, 6.222], [5.592, 1.186, 10.855], [1.343, 1.004, 9.851], [0.359, 4.674, 5.582], [9.036, 2.263, 12.813], [9.82, 3.483, 7.605], [9.077, 5.301, 14.078], [0.684, 6.24, 7.792], [6.845, 0.449, 11.602], [0.181, 1.954, 5.57], [3.672, 9.9, 7.874], [10.028, 7.392, 10.172], [10.15, 7.222, 5.593], [4.787, 3.804, 9.508], [7.643, 7.976, 5.671], [10.293, 6.124, 9.173], [6.54, 6.491, 7.469], [8.519, 3.264, 5.302], [5.326, 0.19, 9.599], [2.752, 8.763, 12.867], [5.299, 6.483, 8.481], [2.772, 0.63, 7.272], [5.027, 4.814, 12.4], [8.29, 10.328, 11.283], [7.267, 3.893, 7.524], [9.726, 9.904, 8.743], [3.524, 4.991, 11.791], [4.418, 3.445, 7.973], [9.18, 8.419, 6.098], [9.658, 9.838, 5.422], [4.358, 3.107, 6.403], [4.987, 6.878, 5.391], [2.139, 1.494, 8.5], [10.188, 3.528, 10.572], [1.559, 10.446, 6.43], [5.238, 8.188, 12.493], [0.732, 6.16, 6.162], [6.57, 6.749, 5.881], [5.28, 8.011, 9.038], [3.713, 6.039, 6.053], [9.44, 8.628, 7.717], [3.912, 6.239, 7.657], [5.761, 2.671, 10.167], [4.454, 9.398, 9.21], [3.372, 6.575, 11.378], [8.556, 4.02, 8.479], [9.779, 0.637, 7.666], [4.508, 1.265, 12.01], [8.549, 8.87, 11.925], [2.232, 6.563, 5.66], [0.354, 2.245, 9.98], [5.547, 5.271, 9.526], [9.286, 0.95, 11.899], [8.649, 3.404, 9.979], [9.272, 7.414, 11.659], [7.074, 5.351, 5.231], [8.817, 5.601, 8.802], [10.475, 7.324, 12.754], [9.993, 3.36, 5.993], [0.388, 4.926, 10.157], [2.022, 0.844, 11.274], [3.708, 4.437, 5.705], [0.613, 10.052, 9.553], [3.584, 1.677, 6.314], [6.655, 5.185, 14.701], [7.146, 3.866, 5.899], [3.478, 4.046, 10.443], [3.529, 9.043, 10.499], [8.464, 10.15, 9.694], [3.8, 8.07, 11.776], [5.812, 2.971, 5.669], [1.593, 5.029, 17.197], [0.692, 7.061, 23.358], [7.695, 7.061, 23.351], [4.195, 0.442, 21.881], [5.944, 3.107, 22.981], [7.694, 0.444, 21.882], [5.944, 4.577, 21.588], [9.446, 7.106, 21.396], [9.443, 3.106, 22.988], [2.117, 8.639, 15.864], [5.997, 0.972, 18.944], [7.791, 0.662, 19.798], [1.305, 7.003, 16.946], [5.945, 7.105, 21.396], [9.445, 4.577, 21.597], [4.235, 1.764, 15.755], [1.186, 6.473, 14.892], [3.202, 7.105, 17.639], [3.863, 9.162, 17.025], [7.695, 5.692, 21.878], [7.69, 4.254, 23.408], [0.992, 7.309, 19.059], [0.695, 5.694, 21.884], [7.954, 1.284, 15.743], [2.503, 1.159, 16.81], [7.687, 6.045, 19.83], [10.134, 4.03, 17.329], [2.381, 1.29, 19.013], [5.19, 8.194, 15.847], [4.842, 8.561, 18.852], [2.441, 1.858, 21.399], [2.443, 9.83, 21.597], [9.468, 0.619, 18.655], [0.66, 0.598, 19.776], [4.457, 10.487, 14.482], [0.692, 0.444, 21.884], [5.946, 1.854, 21.398], [5.967, 6.863, 19.166], [2.44, 7.108, 21.4], [9.968, 5.225, 18.825], [4.194, 5.693, 21.88], [6.089, 2.784, 18.365], [4.196, 7.059, 23.354], [9.865, 7.443, 16.855], [9.443, 9.829, 21.592], [4.195, 4.252, 23.407], [4.057, 6.032, 19.755], [5.945, 9.826, 21.592], [6.521, 3.924, 16.819], [2.501, 9.621, 18.514], [5.61, 5.472, 17.757], [0.694, 1.812, 23.359], [9.454, 9.183, 18.62], [9.307, 7.099, 19.119], [2.444, 3.106, 22.984], [8.423, 2.79, 17.033], [7.693, 9.503, 23.409], [0.691, 9.504, 23.409], [9.817, 10.737, 16.436], [4.9, 10.931, 17.177], [2.837, 7.923, 19.541], [2.443, 8.356, 22.985], [4.195, 9.501, 23.408], [0.694, 4.254, 23.411], [8.121, 6.267, 11.768], [7.694, 1.811, 23.358], [7.452, 7.765, 18.066], [4.193, 1.81, 23.353], [2.444, 4.579, 21.595], [9.444, 1.857, 21.402], [5.944, 8.355, 22.981], [9.443, 8.355, 22.982], [6.972, 4.885, 12.723], [0.61, 4.896, 13.863], [4.173, 0.72, 19.777], [9.356, 1.86, 14.326], [0.864, 1.464, 15.645], [2.672, 1.987, 14.379], [1.052, 10.44, 14.121], [7.498, 10.002, 14.884], [5.885, 8.989, 14.28], [0.358, 2.216, 17.784], [8.313, 5.201, 16.615], [10.138, 3.407, 12.232], [4.345, 3.684, 16.408], [2.937, 0.557, 13.004], [3.532, 4.784, 17.965], [0.507, 3.553, 15.338], [8.362, 8.855, 16.697], [2.962, 3.203, 18.873], [7.825, 7.514, 15.087], [7.617, 3.013, 12.678], [1.181, 8.444, 14.049], [6.256, 2.295, 15.446], [2.265, 4.664, 12.747], [7.509, 10.698, 17.428]]}, "run_times": ["melt and quench of 2 cells with the learned potential PET-MAD, 64 runs (168 atoms): 2,068 to 5,684 s each on 4 vCPUs (AMD EPYC, Intel Xeon).", "r²SCAN relaxation, 127 runs (168 atoms): 86 to 1,013 s each on 16 vCPUs (AMD EPYC, Intel Xeon).", "HSE06 single point, 4 runs (168 atoms): 453 to 601 s each on 16 vCPUs (AMD EPYC)."]}